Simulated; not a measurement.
{"formula": "LaAs2P3", "space_group": "P2_1/m", "property": "point defect", "of": {"defect": "S on P's site", "site": ["P", "2e", 0.2837, 0.25, 0.9325]}, "method": {"name": "HSE06 supercell at one k-point, with the atoms held where r²SCAN left them after a search in PBEsol, and corrected for its size", "program": "VASP 6.6.1, with our DFT code for the band gap and the permittivities, and pydefect 0.10.1 for the correction", "known_error": "Twenty donors' levels were 0.13 eV from measured ones on average, but the eight deeper than 0.1 eV were 0.3 off and the worst 1.2; those tests had no host whose gap r²SCAN closes."}, "notes": ["Charges from +3 to −1 were calculated, in a supercell of 48 atoms whose images lie 9.9 Å apart. There, at one mean-value k-point, away from Γ, VASP relaxed 19 defect structures with PBEsol, and then, with r²SCAN, the best at each charge that the defect held. A relaxation stops, often at its first step in the second functional, once it is predicted to gain under 4 meV more in the first or 8 meV in the second, and that gain is counted. One that runs out of steps may have up to 50 meV left. The size correction (after Kumagai and Oba) uses a static permittivity of 15 to 20 by axis, from our DFT code's perturbation theory with r²SCAN. That functional gives this crystal next to no gap, so the permittivity is a rough one, from a coarse k-mesh that avoids the points of high symmetry, and with the response to a field in HSE06. Of two sites it is on the one that is lowest at a charge of +1, by 0.93 eV in PBEsol. Its other charges were started only there, and on another site its levels may differ."], "caution": "Some of these results are doubtful; see the notes after them.", "values": {"host_band_gap_eV": 0.09, "stable_charges": [0, -1], "transition_levels": [{"charges": "0/-1", "above_valence_band_eV": 0.02, "below_conduction_band_eV": 0.07, "kind": "shallow acceptor"}]}, "structure": {"cell": {"a": 4.967, "b": 9.854, "c": 5.771, "beta": 107.26}, "sites": [["La", "2e", 0.0807, 0.25, 0.3861], ["As", "4f", 0.2785, 0.5517, 0.3778], ["P", "2e", 0.2837, 0.25, 0.9325], ["P", "4f", 0.3841, 0.593, 0.0219]], "relaxed_in": "r²SCAN", "starting_structure": "a calculated one, made by putting other elements into a structure from the Materials Project or the Crystallography Open Database and relaxing it with the learned potential PET-OMat"}, "ground_state": {"method": "r²SCAN", "program": "our DFT code", "energy_above_hull_meV_per_atom": 11, "magnetic_order": "none"}, "notes_on_the_results": {"notes": ["VASP then ran HSE06 on four of the defect's structures and on the perfect cell, with the atoms held. Those are the states that were stable in r²SCAN or might become so, and the hybrid hasn't tested any other charge. The valence-band top is the perfect cell's highest level, moved by r²SCAN's step from its k-point to the true top, and the gap of 0.1 eV is HSE06's by our DFT code.", "As the Fermi level rises through the gap, the defect's charge goes from 0 to −1. (0/−1) is shallow: no deeper state of its hole was found, and a hydrogen-like model with a calculated band mass of 0.45 free-electron masses binds it by roughly 0.019 eV. No positive state was found to be stable in the gap (though the crossing (+1/−1) lies only 0.02 eV inside the valence band).", "Counting from the valence-band top, the study from r²SCAN's energies, in the same gap, has (0/−1) shallow, about 0.019 eV from the valence-band top by a hydrogen-like model.", "At a charge of −1, it has 1 P at 2.12 Å, where P had 2 P at 2.22 Å (of which 1 P is now 3.56 Å away), and lies 0.4 Å off the site, and one P atom has moved 1.0 Å away from the defect's site.", "Much of the conduction-band bottom lies on La, whose 4f levels r²SCAN misplaces, so the defect's levels are less sure than usual.", "With so narrow a gap in r²SCAN the bands are far from parabolic, so the band mass is rough, and so is a shallow level's depth. Only the nearest neighbours are listed, so longer bonds may be left out.", "A shallow level's depth isn't the hybrid's own, since the model takes its mass and permittivity from the study in r²SCAN. The level (0/−1) lies so near the conduction-band bottom that the charge −1 may not be stable.", "In r²SCAN the crystal's bands meet or nearly do, so its step to the valence-band top is rough.", "The remaining notes are on the crystal's structure and ground state.", "The ground state's bands, in r²SCAN, touch or overlap only slightly, and that functional can close a real gap."]}, "run_times": {"this_property": ["Our DFT code, r²SCAN single point (12 atoms, 40 k-points): 13 s on 4 vCPUs (Intel Xeon Platinum 8259CL).", "Our DFT code, HSE06 single point with band energies, 2 runs (12 atoms, 72 k-points): 3.0 min (bands at 5 k-points) and 4.8 min (bands at 4 k-points) on 16 vCPUs (AMD EPYC).", "Our DFT code, r²SCAN single point with band energies (12 atoms, 90 k-points, bands at 4 k-points): 10 s on 4 vCPUs (AMD EPYC 9R45).", "Our DFT code, r²SCAN DFPT permittivity and Born charges with their ground state (12 atoms, 40 k-points): 28 min on 4 vCPUs (Intel Xeon Platinum 8259CL).", "Our DFT code, HSE06 DFPT permittivity and Born charges with their ground state (12 atoms, 40 k-points): 54 min on 32 vCPUs (Intel Xeon).", "Our DFT code, r²SCAN DFPT Γ-point phonons with their ground state (12 atoms, 40 k-points): 45 min on 4 vCPUs (Intel Xeon 6975P-C).", "pydefect, finite-size charge corrections, 19 runs: 2 to 3 s each on 4 vCPUs (AMD EPYC), summing to 49 s.", "Its runs, timed or not, include those on the perfect crystal, and the semilocal search for the defect's structures."]}}